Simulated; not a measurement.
{"material": "Ir(111) on TiO₂(101) (rutile structure)", "family": "metal films on oxides and halides", "design": {"metal": "Ir(111)", "substrate": "TiO2(101)"}, "interface": "Ir(111) on TiO₂(101) (rutile structure)", "metal_structure": "fcc", "model": "A clean film on a clean face, at 0 K. It is strained to a common cell with at least six of its atoms to a layer, and never to a smaller one or a multiple of that, even where the two lattices match, so it usually meets the face at many different sites. The work of adhesion is the work to part them, or twice the metal's surface energy if that is less. The contact angle follows from it by the Young–Dupré equation.", "method": "r²SCAN+rVV10 with PAW at 450 eV, in the DFT code. The learned potential PET-MAD searched for the face's reconstruction and the film's placing, and DFT relaxed the lowest that it found, with the ceramic's lower half held and the film's outer layers rigid. There is no dipole correction. Each material's crystal and surface energy, and an insulator's band edges, were calculated once beforehand, and aren't among this design's timed runs.", "check_against_measurements": {"summary": "The work of adhesion was compared with published wetting, mostly read at second hand (Harding 1970, Ogino 1973, Li 1992, Gladkikh 2015, and others). Nearly all is of liquid drops, whose works were divided by 0.78, the median ratio of the liquids' measured tensions to the calculated surface energies. On 46 pairs, changes were 0.73 J/m² off, against 0.84 for predicting none, but changes of substrate alone were no better than predicting none, and Fe, Co and Ni on silica came out about 1 J/m² too low. So the least change is supported only for a change of metal. A single contact angle, fitted to all pairs, does better, at 0.60. Pairs that reacted in the laboratory were left out, though some are allowed here, such as Ti on MgO. The angle was not scored, and the height and the barrier are unchecked. Three pairs that were found later, on Y₂O₃ and BaTiO₃, were missed by 0.4 to 0.6 J/m², and leave those figures nearly as they are. Only 16 of the listed crystals were compared, so the rest are unchecked, as are films of Sb, Bi and compounds.", "properties": {"work of adhesion": {"bar": "missed, with an error in a change of 0.73 J/m² where at most 0.45 was allowed, and 73% of signs right where 80% were needed", "least_change_taken_as_resolved": "0.8 J/m²"}}, "failed": {"a work of adhesion's change between two substrates": "an error in a change of 0.68 J/m², against a bar of 0.45 and 0.60 for predicting no change"}}, "warnings": ["A barrier below about 1 eV may be no barrier at all, since r²SCAN's Fermi level stops near its own conduction edge, which lies up to 0.8 eV below HSE06's.", "There is no Hubbard U, and no spin unless the metal is a magnet, so electrons that pass to the oxide's cations are poorly described."], "work_of_adhesion_J_per_m2": 1.4, "work_to_part_J_per_m2": 1.4, "work_to_part_before_sides_relax_J_per_m2": 2.43, "work_to_part_by_PET_MAD_J_per_m2": 0.87, "contact_angle_degrees": 121, "metal_surface_energy_J_per_m2": 2.91, "ceramic_surface_energy_mean_of_both_faces_J_per_m2": 1.44, "first_layer_above_highest_ceramic_atom_angstrom": 1.75, "first_layer_to_nearest_ceramic_atom": {"Ir–O": {"least_angstrom": 2.03, "mean_angstrom": 2.45}, "Ir–Ti": {"least_angstrom": 2.56, "mean_angstrom": 2.99}}, "in_the_top_angstrom_of_a_cell_of_the_bare_face": "2 O and 2 Ti", "area_angstrom2": 99.9, "film_principal_strains": [0.0544, -0.0073], "angle_as_laid_between_film_shortest_in_plane_bond_and_face_shortest_repeat_degrees": 7.5, "k_mesh": [4, 2, 1], "electron_barrier_with_HSE06_edges_eV": 0.96, "ceramic_HSE06_gap_on_its_mesh_eV": 3.39, "barrier_range_over_the_middle_atoms_eV": 0.72, "barrier_definition": "The bulk's HSE06 conduction edge, lined up on the electrostatic potential at the slab's middle atoms, less the slab's r²SCAN+rVV10 Fermi level. The range is the span of those atoms' line-ups. That span is between single sites of a thin, relaxed slab, and isn't the mean's error. In 173 test designs the innermost atoms alone moved the mean by at most about 0.25 eV.", "bulk_HSE06_and_r2SCAN_edges_seconds_on_16_CPUs": 7, "structure_relaxed_by_PET_MAD": {"cell_angstrom": [[-5.452, 4.583, 0.0], [-10.903, -9.167, 0.0], [0.0, 0.0, 28.42]], "elements": ["O", "O", "O", "O", "O", "O", "O", "O", "Ti", "Ti", "Ti", "Ti", "Ti", "Ti", "Ti", "Ti", "O", "O", "O", "O", "O", "O", "O", "O", "O", "O", "O", "O", "O", "O", "O", "O", "Ti", "Ti", "Ti", "Ti", "Ti", "Ti", "Ti", "Ti", "O", "O", "O", "O", "O", "O", "O", "O", "O", "O", "O", "O", "O", "O", "O", "O", "Ti", "Ti", "Ti", "Ti", "Ti", "Ti", "Ti", "Ti", "O", "O", "O", "O", "O", "O", "O", "O", "O", "O", "O", "O", "O", "O", "O", "O", "Ti", "Ti", "Ti", "Ti", "Ti", "Ti", "Ti", "Ti", "O", "O", "O", "O", "O", "O", "O", "O", "Ir", "Ir", "Ir", "Ir", "Ir", "Ir", "Ir", "Ir", "Ir", "Ir", "Ir", "Ir", "Ir", "Ir", "Ir", "Ir", "Ir", "Ir", "Ir", "Ir", "Ir", "Ir", "Ir", "Ir", "Ir", "Ir", "Ir", "Ir", "Ir", "Ir", "Ir", "Ir", "Ir", "Ir", "Ir", "Ir", "Ir", "Ir", "Ir", "Ir", "Ir", "Ir", "Ir", "Ir", "Ir", "Ir", "Ir", "Ir", "Ir", "Ir", "Ir", "Ir", "Ir", "Ir", "Ir", "Ir", "Ir", "Ir", "Ir", "Ir"], "positions_angstrom": [[-9.826, -1.323, 5.5], [-9.826, -5.907, 5.5], [-4.374, 3.26, 5.5], [-4.374, -1.323, 5.5], [-7.1, -0.968, 5.5], [-7.1, -5.552, 5.5], [-12.551, -5.552, 5.5], [-1.648, -0.968, 5.5], [-8.551, -4.825, 6.308], [-14.002, -4.825, 6.308], [-3.099, -0.242, 6.308], [-8.551, -0.242, 6.308], [-5.825, -2.05, 6.308], [-11.277, -2.05, 6.308], [-11.277, -6.633, 6.308], [-5.825, 2.534, 6.308], [-7.477, -3.198, 6.947], [-12.928, -3.198, 6.947], [-2.025, 1.386, 6.947], [-7.477, 1.386, 6.947], [-10.203, -3.677, 6.947], [-10.203, -8.261, 6.947], [-4.751, 0.906, 6.947], [-4.751, -3.677, 6.947], [-5.959, -1.374, 7.987], [-11.411, -1.374, 7.987], [-11.411, -5.957, 7.987], [-5.959, 3.21, 7.987], [-8.685, -0.918, 7.987], [-8.685, -5.501, 7.987], [-14.137, -5.501, 7.987], [-3.234, -0.918, 7.987], [-10.287, -4.426, 8.648], [-15.739, -4.426, 8.648], [-4.836, 0.157, 8.648], [-10.287, 0.157, 8.648], [-7.561, -2.449, 8.649], [-13.013, -2.449, 8.649], [-13.013, -7.032, 8.649], [-7.561, 2.135, 8.649], [-9.074, -3.189, 9.462], [-14.526, -3.189, 9.462], [-3.622, 1.395, 9.462], [-9.074, 1.395, 9.462], [-6.348, -3.686, 9.462], [-11.8, -3.686, 9.462], [-11.8, -8.27, 9.462], [-6.348, 0.897, 9.462], [-7.549, -1.423, 10.455], [-7.558, -6.006, 10.498], [-13.005, -5.987, 10.476], [-2.068, -1.403, 10.436], [-10.27, -0.901, 10.449], [-10.275, -5.451, 10.488], [-4.814, 3.719, 10.492], [-4.818, -0.871, 10.432], [-6.344, -4.73, 11.192], [-11.791, -4.68, 11.256], [-0.858, -0.04, 11.256], [-6.334, -0.098, 11.2], [-9.052, -2.224, 11.213], [-9.111, -6.771, 11.3], [-3.615, 2.384, 11.218], [-3.572, -2.152, 11.161], [-10.67, -3.184, 11.99], [-10.727, -7.718, 11.974], [-5.244, 1.417, 11.934], [-5.236, -3.179, 11.892], [-7.934, -3.714, 11.974], [-13.446, -3.693, 12.014], [-2.53, 0.857, 11.921], [-7.964, 0.894, 11.909], [-9.111, -1.402, 12.931], [-9.134, -6.005, 13.038], [-14.588, -6.07, 13.02], [-3.671, -1.432, 12.889], [-6.418, -0.846, 12.917], [-11.788, -0.855, 12.991], [-11.897, -5.446, 12.974], [-6.428, 3.711, 12.997], [-7.976, -4.52, 13.644], [-13.568, -4.556, 13.648], [-2.701, 0.093, 13.617], [-8.117, 0.108, 13.549], [-10.739, -2.363, 13.663], [-10.877, -6.965, 13.77], [-5.41, 2.202, 13.613], [-5.335, -2.346, 13.481], [-6.78, -3.05, 14.406], [-12.207, -3.23, 14.391], [-12.552, -7.639, 14.346], [-6.848, 1.283, 14.386], [-9.404, -3.627, 14.374], [-15.231, -3.809, 14.351], [-4.308, 0.646, 14.342], [-9.516, 1.056, 14.368], [-7.328, 3.444, 16.393], [-10.246, 7.156, 16.424], [-7.634, 6.215, 16.366], [-9.534, 1.602, 16.358], [-12.438, 5.298, 16.359], [-9.846, 4.468, 16.282], [-11.803, -0.284, 16.421], [-14.725, 3.442, 16.408], [-12.178, 2.443, 16.306], [-13.925, -1.993, 16.453], [-16.935, 1.602, 16.342], [-14.375, 0.697, 16.364], [-15.946, -3.869, 16.348], [-18.957, -0.276, 16.47], [-16.443, -1.154, 16.408], [-8.326, 4.682, 18.515], [-5.757, 3.802, 18.549], [-8.665, 7.394, 18.572], [-10.496, 2.888, 18.435], [-7.99, 1.913, 18.544], [-10.883, 5.587, 18.55], [-12.74, 1.029, 18.547], [-10.151, 0.129, 18.568], [-13.016, 3.766, 18.477], [-14.874, -0.786, 18.568], [-12.321, -1.715, 18.565], [-15.282, 1.932, 18.541], [-17.028, -2.659, 18.546], [-14.5, -3.563, 18.598], [-17.416, 0.107, 18.604], [-9.312, 5.94, 20.706], [-6.768, 5.023, 20.706], [-4.224, 4.106, 20.706], [-11.493, 4.106, 20.706], [-8.949, 3.19, 20.706], [-6.405, 2.273, 20.706], [-13.674, 2.273, 20.706], [-11.129, 1.356, 20.706], [-8.585, 0.44, 20.706], [-15.854, 0.44, 20.706], [-13.31, -0.477, 20.706], [-10.766, -1.394, 20.706], [-18.035, -1.394, 20.706], [-15.491, -2.31, 20.706], [-12.947, -3.227, 20.706], [-7.374, 3.495, 22.92], [-10.281, 7.162, 22.92], [-7.737, 6.245, 22.92], [-9.554, 1.662, 22.92], [-12.462, 5.329, 22.92], [-9.918, 4.412, 22.92], [-11.735, -0.171, 22.92], [-14.643, 3.495, 22.92], [-12.098, 2.579, 22.92], [-13.916, -2.005, 22.92], [-16.823, 1.662, 22.92], [-14.279, 0.745, 22.92], [-16.096, -3.838, 22.92], [-19.004, -0.171, 22.92], [-16.46, -1.088, 22.92]]}, "structure_relaxed_by_DFT": {"cell_angstrom": [[-5.452, 4.583, 0.0], [-10.903, -9.167, 0.0], [0.0, 0.0, 28.42]], "elements": ["O", "O", "O", "O", "O", "O", "O", "O", "Ti", "Ti", "Ti", "Ti", "Ti", "Ti", "Ti", "Ti", "O", "O", "O", "O", "O", "O", "O", "O", "O", "O", "O", "O", "O", "O", "O", "O", "Ti", "Ti", "Ti", "Ti", "Ti", "Ti", "Ti", "Ti", "O", "O", "O", "O", "O", "O", "O", "O", "O", "O", "O", "O", "O", "O", "O", "O", "Ti", "Ti", "Ti", "Ti", "Ti", "Ti", "Ti", "Ti", "O", "O", "O", "O", "O", "O", "O", "O", "O", "O", "O", "O", "O", "O", "O", "O", "Ti", "Ti", "Ti", "Ti", "Ti", "Ti", "Ti", "Ti", "O", "O", "O", "O", "O", "O", "O", "O", "Ir", "Ir", "Ir", "Ir", "Ir", "Ir", "Ir", "Ir", "Ir", "Ir", "Ir", "Ir", "Ir", "Ir", "Ir", "Ir", "Ir", "Ir", "Ir", "Ir", "Ir", "Ir", "Ir", "Ir", "Ir", "Ir", "Ir", "Ir", "Ir", "Ir", "Ir", "Ir", "Ir", "Ir", "Ir", "Ir", "Ir", "Ir", "Ir", "Ir", "Ir", "Ir", "Ir", "Ir", "Ir", "Ir", "Ir", "Ir", "Ir", "Ir", "Ir", "Ir", "Ir", "Ir", "Ir", "Ir", "Ir", "Ir", "Ir", "Ir"], "positions_angstrom": [[-9.826, -1.323, 5.5], [-9.826, -5.907, 5.5], [-4.374, 3.26, 5.5], [-4.374, -1.323, 5.5], [-7.1, -0.968, 5.5], [-7.1, -5.552, 5.5], [-12.551, -5.552, 5.5], [-1.648, -0.968, 5.5], [-8.551, -4.825, 6.308], [-14.002, -4.825, 6.308], [-3.099, -0.242, 6.308], [-8.551, -0.242, 6.308], [-5.825, -2.05, 6.308], [-11.277, -2.05, 6.308], [-11.277, -6.633, 6.308], [-5.825, 2.534, 6.308], [-7.477, -3.198, 6.947], [-12.928, -3.198, 6.947], [-2.025, 1.386, 6.947], [-7.477, 1.386, 6.947], [-10.203, -3.677, 6.947], [-10.203, -8.261, 6.947], [-4.751, 0.906, 6.947], [-4.751, -3.677, 6.947], [-5.959, -1.374, 7.987], [-11.411, -1.374, 7.987], [-11.411, -5.957, 7.987], [-5.959, 3.21, 7.987], [-8.685, -0.918, 7.987], [-8.685, -5.501, 7.987], [-14.137, -5.501, 7.987], [-3.234, -0.918, 7.987], [-10.287, -4.426, 8.648], [-15.739, -4.426, 8.648], [-4.836, 0.157, 8.648], [-10.287, 0.157, 8.648], [-7.561, -2.449, 8.649], [-13.013, -2.449, 8.649], [-13.013, -7.032, 8.649], [-7.561, 2.135, 8.649], [-9.074, -3.189, 9.462], [-14.526, -3.189, 9.462], [-3.622, 1.395, 9.462], [-9.074, 1.395, 9.462], [-6.348, -3.686, 9.462], [-11.8, -3.686, 9.462], [-11.8, -8.27, 9.462], [-6.348, 0.897, 9.462], [-7.53, -1.416, 10.403], [-7.565, -5.994, 10.438], [-13.007, -5.997, 10.45], [-2.065, -1.409, 10.396], [-10.266, -0.895, 10.397], [-10.283, -5.45, 10.444], [-4.804, 3.71, 10.465], [-4.811, -0.872, 10.404], [-6.392, -4.752, 11.148], [-11.83, -4.717, 11.206], [-0.891, 0.007, 11.298], [-6.274, 0.006, 11.242], [-9.015, -2.174, 11.164], [-9.17, -6.862, 11.299], [-3.695, 2.38, 11.236], [-3.571, -2.141, 11.143], [-10.652, -3.2, 11.924], [-10.731, -7.701, 11.923], [-5.211, 1.39, 11.935], [-5.205, -3.199, 11.886], [-7.903, -3.677, 11.971], [-13.442, -3.646, 11.997], [-2.51, 0.837, 11.926], [-7.929, 0.899, 11.885], [-9.155, -1.339, 12.866], [-9.17, -5.957, 13.017], [-14.574, -6.021, 12.997], [-3.682, -1.435, 12.872], [-6.465, -0.929, 12.909], [-11.81, -0.881, 12.914], [-11.911, -5.409, 12.955], [-6.395, 3.679, 12.971], [-7.989, -4.581, 13.592], [-13.568, -4.542, 13.692], [-2.618, 0.037, 13.681], [-8.104, 0.107, 13.534], [-10.717, -2.377, 13.531], [-10.882, -6.784, 13.899], [-5.322, 2.291, 13.837], [-5.311, -2.347, 13.446], [-6.577, -3.334, 14.532], [-12.189, -3.14, 14.338], [-12.586, -7.581, 14.273], [-6.816, 1.255, 14.306], [-9.299, -3.504, 14.3], [-15.273, -3.714, 14.277], [-4.284, 0.619, 14.261], [-9.446, 1.117, 14.35], [-7.262, 3.554, 16.29], [-10.175, 7.292, 16.286], [-7.592, 6.306, 16.278], [-9.46, 1.712, 16.292], [-12.367, 5.407, 16.291], [-9.768, 4.574, 16.22], [-11.737, -0.105, 16.25], [-14.604, 3.565, 16.326], [-12.136, 2.581, 16.23], [-13.868, -1.875, 16.335], [-16.894, 1.7, 16.28], [-14.352, 0.804, 16.292], [-15.898, -3.776, 16.269], [-18.901, -0.188, 16.353], [-16.383, -1.023, 16.27], [-8.259, 4.805, 18.426], [-5.7, 3.936, 18.446], [-8.626, 7.506, 18.473], [-10.436, 3.015, 18.365], [-7.929, 2.043, 18.438], [-10.816, 5.726, 18.446], [-12.686, 1.146, 18.461], [-10.103, 0.242, 18.451], [-12.964, 3.886, 18.396], [-14.823, -0.682, 18.458], [-12.258, -1.55, 18.419], [-15.233, 2.059, 18.451], [-16.978, -2.527, 18.45], [-14.435, -3.44, 18.482], [-17.359, 0.24, 18.492], [-9.251, 6.064, 20.602], [-6.707, 5.147, 20.602], [-4.163, 4.231, 20.602], [-11.432, 4.231, 20.602], [-8.888, 3.314, 20.602], [-6.344, 2.397, 20.602], [-13.613, 2.397, 20.602], [-11.069, 1.481, 20.602], [-8.524, 0.564, 20.602], [-15.793, 0.564, 20.602], [-13.249, -0.353, 20.602], [-10.705, -1.269, 20.602], [-17.974, -1.269, 20.602], [-15.43, -2.186, 20.602], [-12.886, -3.103, 20.602], [-7.313, 3.62, 22.816], [-10.22, 7.286, 22.816], [-7.676, 6.37, 22.816], [-9.494, 1.786, 22.816], [-12.401, 5.453, 22.816], [-9.857, 4.536, 22.816], [-11.674, -0.047, 22.816], [-14.582, 3.62, 22.816], [-12.038, 2.703, 22.816], [-13.855, -1.88, 22.816], [-16.762, 1.786, 22.816], [-14.218, 0.87, 22.816], [-16.036, -3.714, 22.816], [-18.943, -0.047, 22.816], [-16.399, -0.964, 22.816]]}, "run_times": ["search of a film's placings with PET-MAD (156 atoms): 147 s on 16 vCPUs (AMD EPYC).", "r²SCAN+rVV10 relaxation of a slab, 5 runs (60 to 156 atoms): 44 to 1,209 s each on 16 vCPUs (AMD EPYC, Intel Xeon).", "r²SCAN+rVV10 levels of a slab (156 atoms): 101 s on 16 vCPUs (AMD EPYC)."]}